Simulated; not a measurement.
{"formula": "PbAu2S4", "space_group": "I4_1/a", "property": "orbital make-up of the electronic states", "method": {"name": "r²SCAN, with Löwdin's projections of the states", "program": "our DFT code", "known_error": "In our tests on 61 crystals, our DFT code and VASP agreed within 0.05 eV on a centre and 1 point on a share nine times in ten, but another choice of orbitals often changes a share by 10 to 60% of itself, and typically moves a centre by 0.1 eV, or by 0.3 for an early metal's d and 0.7 for a metal's p."}, "notes": ["Our DFT code projects the states on free atoms' orbitals, made orthogonal by Löwdin's method, and our own script averages over energy, so counts and shares are approximate.", "A shell's centre is the mean energy of the middle 80% of its filled states, over all its element's atoms, and its marks are the means around their 10% and 90% points. Its count includes its share of the bonds, so a formally empty shell has one too.", "Energies are from the valence-band top, and states are counted down to −12 eV, or −17 for Pb 6s, Pb 6p and S 3p. A shell may have gaps between its marks, so its centre is a mean and needn't be a level. Weight in a distant band can pull a mark far out, and the centre too.", "The shares of the highest filled and the lowest empty state are means over any states that are degenerate with them. Those within 0.3 eV can differ, since a flatter band nearby can outweigh that state.", "The rest of the states lies in shells that aren't named, such as most elements' outer s, or in no orbital, as between the atoms. Most metals' empty p shells aren't projected on, so their neighbours' counts and shares take in part of that weight.", "These states are calculated without spin–orbit coupling, which would split Au 5d and Pb 6p.", "The remaining notes are on the crystal's structure and ground state.", "Without spin–orbit coupling, the gap in r²SCAN of a compound of Pb, Bi or Po can be far wider than the real one, as it is in PbTe and Bi₂Te₃."], "values": {"filled_shells": {"Pb 6s": {"electrons_per_atom": 2.0, "centre_eV": -6.77, "lower_mark_eV": -8.5, "upper_mark_eV": -1.1}, "Pb 6p": {"electrons_per_atom": 1.5, "centre_eV": null, "lower_mark_eV": null, "upper_mark_eV": -1.3}, "Au 5d": {"electrons_per_atom": 9.1, "centre_eV": -4.75, "lower_mark_eV": -6.4, "upper_mark_eV": -2.6}, "S 3p": {"electrons_per_atom": 4.6, "centre_eV": -2.86, "lower_mark_eV": -6.5, "upper_mark_eV": -0.6}}, "shares_within_0.3_eV_of_the_valence_band_top_percent": {"S 3p": 76, "Pb 6s": 11, "Au 5d": 10, "Pb 6p": 1, "the rest": 2}, "shares_within_0.3_eV_of_the_conduction_band_bottom_percent": {"S 3p": 53, "Au 5d": 26, "Pb 6p": 9, "Pb 6s": 1, "the rest": 11}, "shares_of_the_highest_filled_state_percent": {"S 3p": 76, "Pb 6s": 12, "Au 5d": 10, "the rest": 1}, "shares_of_the_lowest_empty_state_percent": {"S 3p": 55, "Au 5d": 26, "Pb 6p": 9, "the rest": 10}}, "structure": {"origin_choice": 2, "cell": {"a": 7.188, "c": 12.123}, "sites": [["Pb", "4a", 0, 0.25, 0.125], ["Au", "8d", 0, 0, 0.5], ["S", "16f", 0.1444, 0.0339, 0.3248]], "relaxed_in": "r²SCAN", "starting_structure": "a guess, made by putting other elements into another crystal's structure, and relaxing or resizing it with learned potentials"}, "ground_state": {"method": "r²SCAN", "program": "our DFT code", "energy_above_hull_meV_per_atom": 12, "magnetic_order": "none"}, "notes_on_the_results": {"notes": ["Part of Pb 6p lies far down, among the s bands, which pull its lower mark down to −13.2 eV, and can pull its centre too, which comes out at −4.12 eV, so neither is given as a value."]}, "run_times": {"this_property": ["Our DFT code, r²SCAN single point with density of states (14 atoms, 5×5×5 k-mesh, 9×9×9 k-mesh for the density of states): 33 s on 16 vCPUs (Intel Xeon)."]}}